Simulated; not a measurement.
{"formula": "BaBr2", "space_group": "Pnma", "property": "the gap and the moments in a hybrid functional", "method": {"name": "a hybrid functional, starting from the crystal as relaxed in r²SCAN+rVV10", "program": "dft", "settings": {"hybrid": "r2SCAN0"}, "run_in": "r²SCAN0", "as_run": ["The DFT code calculated the crystal as relaxed in r²SCAN+rVV10, with no atom moved, in r²SCAN0, which has 25% exact exchange at every range, with the rest of exchange and correlation from r²SCAN."], "in_general": "Bands and any moments are made self-consistent in the hybrid from the ground state's magnetic order, with atoms held and without spin–orbit coupling. The less a crystal screens, the more exact exchange it needs. In our tests against 125 nonmagnetic solids' measured gaps, HSE06 was mostly nearer where PBE0 gave under 5 eV, which averaged 0.5 too wide. PBE0 was nearer above. Beyond 6.5 eV both fell short. The DFT code gives the levels and the moments, and our own scripts find the band edges among them."}, "notes": ["The DFT code calculated the crystal as relaxed in r²SCAN+rVV10, with no atom moved, in r²SCAN0, which has 25% exact exchange at every range, with the rest of exchange and correlation from r²SCAN."], "values": {"band_gap_by_r²SCAN0_in_eV": 6.35}, "structure": {"cell": {"a": 8.232, "b": 4.932, "c": 9.921}, "sites": [["Ba", "4c", 0.2487, 0.25, 0.1199], ["Br", "4c", 0.0292, 0.25, 0.8294], ["Br", "4c", 0.1438, 0.25, 0.4312]], "relaxed_in": "r²SCAN+rVV10", "starting_structure": "a measured one from the Crystallography Open Database"}, "notes_on_the_results": {"notes": ["Band gap (r²SCAN0): 6.35 eV, direct, at Γ. r²SCAN+rVV10's own gap is 4.66 eV, and direct."]}, "run_times": {"this_calculation": ["r²SCAN0 single point with band energies (12 atoms, 16 k-points, bands at 5 k-points): 77 s on 16 vCPUs (AMD EPYC)."]}}